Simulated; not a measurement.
{"material": "amorphous SiO₂/largely crystalline HfO₂ with an oxide layer of 50% Li and 50% Sn, at 3.6×10¹⁴ cations/cm²", "family": "thinner and thicker dipole layers between amorphous silica and largely crystalline hafnia", "design": {"dopant": "Sn", "codopant": "Li", "share": 50, "cations": 4}, "added_cations_1e14_per_cm2": {"Li": 1.81, "Sn": 1.81}, "method": "Learned potentials made this structure. NEP89 quenched the two films, and PET-MAD relaxed them, and then, with every mass set to 25 u, melted the middle of the stack at 5000 K, held it at 3200 K for 4.5 ps, cooled it to 1400 K in 9 ps and then to 100 K, and relaxed it. r²SCAN at 500 eV (PAW, Γ point, dipole correction) then relaxed it for up to 12 steps, towards 0.12 eV/Å. Atoms tagged 0 stayed where the potentials put them, and those tagged 2 moved as one body. The undoped stacks' and crystalline oxides' values were calculated beforehand in the DFT code, with the same PAW files. A threshold shift is the vacuum step of a blank, which is the same stack with a layer of HfO₂, less this stack's. The blank's layer has as many cations as this one. What HSE06 adds to the blank is taken from a blank with eight. No cell was tested for whether bonds still join the silica to the hafnia.", "check_against_measurements": "At this dose the method failed its check. With La, Al and Y, mean shifts from the blank were 0.165 V off, where predicting no shift gives 0.166, though the three came out in the measured order. From the stack with no layer, which wasn't the check's zero, they were 0.05 V off. The measured values were interpolated or scaled from other doses, and the other elements and quantities are unchecked at this one. No measured shift was compared for Li. No measured shift was compared for Sn.", "limits": "There is no silicon channel, gate metal or fixed charge, and the layer was put at the interface by hand. The potentials have no explicit long-range electrostatics. PET-MAD's energies favour large dipoles more than r²SCAN's do, so it probably exaggerates differences between layers. The slab's free faces can set its gap. The melt's height is fixed by an assumed volume for each oxide, which the added thickness mostly repeats.", "note": "This is one small glass. Its step scatters from glass to glass by 0.6 to 1.2 V, depending on the layer, so only the mean of many is a prediction. A state's shares are as the DFT code divides it among the atoms, and another division would give other shares.", "zero_of_the_shifts": "The blank only adds HfO₂ to HfO₂, which should shift nothing, yet its vacuum step lies 0.21 ± 0.05 V from that of the stack with no layer, for an unknown cause. So the zero of these shifts is unsure by about that much, and those from the blank were mostly more negative than the measured ones.", "threshold_shift_of_all_cells_V": {"mean": -0.306, "standard_error": 0.077, "cells": 124, "mean_from_the_stack_with_no_layer": -0.094}, "r2SCAN": {"vacuum_step_hafnia_less_silica_eV": -1.577, "slab_gap_eV": 2.206, "highest_filled_state_shares": {"Si": 0.04, "O": 0.93, "Hf": 0.0, "Sn": 0.0, "Li": 0.03}, "lowest_empty_state_shares": {"Si": 0.01, "O": 0.54, "Hf": 0.13, "Sn": 0.32, "Li": 0.0}, "threshold_shift_V": 0.231, "largest_force_left_eV_per_angstrom": 0.457, "dopants": {"Li": {"effective_coordination_number": 2.27, "oxygen_bond_angstrom": 1.925, "share_of_its_oxygens_on_Si": 1.0, "share_of_its_oxygens_on_Hf": 0.0}, "Sn": {"effective_coordination_number": 5.34, "oxygen_bond_angstrom": 2.073, "share_of_its_oxygens_on_Si": 0.36, "share_of_its_oxygens_on_Hf": 0.82}}, "Si_O_Si_bridges": 43, "oxygens_on_one_Si": 10, "O_O_bonds": 0}, "structure_from_the_learned_potentials": {"cell_angstrom": [10.5, 10.5, 27.0], "elements": "Si O Si O O Si Si O Si O O O O Si O Si O O O O Si O Si O O Si Si Si O O O O Si O O Si O O O Si O O O Si O Si O O O O O O O Si Si O O O O O O O Si Si Si O Si O O Si O O Hf Hf Hf Hf Hf O O O Hf Hf O Hf Hf O O O O O O Hf O O O O O O Hf Hf O Hf O O O O O O Hf O O O Hf O Hf O Hf Hf O O O O O Hf O Hf O O O O O Hf Hf O Hf Hf O O O O O O O O Sn O O Sn O O O Li Li", "tags": "111100101001000000000101111000010101001010100010101100110001111111110011222122222111221121121212111112121112121222121121221212121221122121112122111111111", "positions_angstrom": [[7.23, 4.812, 8.965], [4.227, 2.105, 9.745], [1.157, 3.749, 12.677], [8.183, 0.588, 12.671], [0.617, 8.298, 5.602], [5.634, 7.336, 8.283], [3.825, 4.784, 12.447], [6.863, 6.361, 8.733], [8.294, 9.874, 13.784], [8.092, 10.269, 7.679], [0.619, 5.64, 5.738], [4.799, 7.727, 9.624], [3.835, 1.949, 5.112], [0.667, 4.243, 6.568], [4.625, 6.351, 7.457], [8.202, 0.136, 6.084], [4.425, 3.103, 7.354], [7.179, 9.641, 5.272], [0.771, 4.534, 8.167], [8.822, 2.155, 8.313], [4.677, 1.736, 8.192], [5.995, 4.09, 9.728], [8.435, 2.931, 6.946], [7.001, 8.9, 14.129], [3.899, 4.466, 17.603], [3.68, 6.955, 10.507], [5.357, 2.904, 10.617], [1.352, 7.004, 6.198], [7.817, 1.752, 5.961], [5.42, 7.312, 5.111], [9.778, 3.491, 6.246], [1.647, 10.083, 12.378], [3.579, 0.453, 5.755], [3.867, 0.998, 13.189], [2.006, 3.444, 6.136], [2.142, 8.526, 12.635], [9.753, 10.49, 5.604], [1.272, 7.04, 7.832], [0.938, 7.561, 13.156], [5.799, 8.831, 5.677], [3.329, 8.508, 13.765], [2.869, 7.014, 5.65], [2.333, 4.575, 11.893], [7.788, 0.97, 8.727], [6.238, 1.427, 8.516], [0.658, 9.84, 6.1], [8.5, 4.823, 10.002], [2.009, 0.063, 5.545], [1.709, 0.931, 14.632], [0.725, 9.852, 7.709], [7.949, 0.261, 10.174], [3.948, 4.534, 14.036], [3.978, 0.544, 7.333], [3.627, 3.347, 5.958], [9.79, 7.49, 13.256], [1.444, 2.151, 12.363], [5.976, 8.555, 7.27], [4.214, 4.76, 5.359], [7.401, 4.099, 7.469], [0.233, 6.195, 10.099], [9.376, 9.024, 12.847], [4.768, 3.517, 12.01], [9.648, 5.369, 11.025], [1.319, 5.846, 8.952], [7.037, 0.52, 11.518], [2.668, 8.034, 11.175], [2.236, 0.951, 13.15], [10.31, 4.121, 11.825], [4.566, 9.791, 5.194], [4.319, 6.324, 5.854], [8.947, 10.493, 15.106], [2.804, 5.926, 9.58], [6.774, 4.465, 20.358], [9.362, 2.711, 21.456], [4.111, 9.714, 21.449], [2.649, 4.576, 15.729], [9.364, 9.711, 21.454], [8.215, 0.965, 21.882], [5.365, 6.212, 19.873], [2.644, 6.214, 20.068], [1.528, 4.464, 20.36], [5.109, 6.263, 17.662], [0.793, 4.503, 18.248], [0.058, 2.639, 17.744], [9.361, 6.21, 21.455], [5.405, 4.467, 21.832], [1.265, 7.953, 18.334], [9.141, 7.276, 14.692], [0.155, 7.966, 21.822], [6.527, 7.857, 18.218], [6.278, 1.02, 14.464], [1.528, 7.965, 20.352], [1.667, 9.564, 16.366], [8.214, 4.464, 21.884], [8.906, 5.791, 16.891], [0.154, 4.46, 21.83], [9.201, 6.457, 12.137], [4.08, 0.933, 17.832], [0.137, 6.349, 17.695], [2.591, 1.043, 16.404], [6.588, 1.015, 18.238], [6.777, 7.959, 20.354], [1.469, 6.337, 16.166], [2.641, 2.716, 20.072], [6.387, 2.661, 16.311], [4.379, 6.124, 11.726], [3.921, 6.319, 15.887], [0.116, 2.706, 19.874], [5.028, 2.764, 17.785], [7.895, 6.21, 20.062], [4.029, 8.078, 17.742], [5.362, 2.722, 19.873], [6.778, 0.964, 20.354], [2.641, 9.715, 20.061], [0.202, 9.658, 17.786], [5.404, 0.966, 21.821], [7.804, 1.044, 16.486], [5.352, 9.693, 17.743], [8.215, 7.957, 21.882], [6.885, 4.108, 14.38], [7.89, 2.716, 20.067], [2.964, 7.968, 21.879], [1.359, 0.965, 18.172], [4.112, 2.716, 21.458], [6.487, 6.294, 16.14], [1.525, 0.964, 20.354], [9.401, 8.219, 17.392], [2.964, 0.963, 21.88], [8.946, 2.976, 16.565], [0.113, 9.715, 19.868], [5.405, 7.965, 21.825], [7.846, 7.78, 16.199], [5.43, 2.818, 14.325], [2.964, 4.468, 21.889], [4.113, 6.215, 21.458], [7.533, 4.461, 16.26], [5.364, 9.71, 19.866], [9.393, 0.761, 17.701], [3.949, 2.612, 15.759], [6.478, 4.475, 18.128], [0.12, 6.21, 19.875], [1.598, 2.849, 16.517], [0.155, 0.959, 21.828], [7.887, 9.712, 20.072], [5.147, 9.939, 13.864], [4.303, 9.766, 15.756], [5.868, 10.001, 11.922], [2.91, 8.026, 15.995], [6.523, 2.029, 11.282], [6.974, 9.65, 16.565], [1.268, 4.174, 14.212], [10.151, 0.156, 12.011], [0.439, 8.568, 8.764]]}, "structure_after_r2SCAN": {"cell_angstrom": [10.5, 10.5, 27.0], "elements": "Si O Si O O Si Si O Si O O O O Si O Si O O O O Si O Si O O Si Si Si O O O O Si O O Si O O O Si O O O Si O Si O O O O O O O Si Si O O O O O O O Si Si Si O Si O O Si O O Hf Hf Hf Hf Hf O O O Hf Hf O Hf Hf O O O O O O Hf O O O O O O Hf Hf O Hf O O O O O O Hf O O O Hf O Hf O Hf Hf O O O O O Hf O Hf O O O O O Hf Hf O Hf Hf O O O O O O O O Sn O O Sn O O O Li Li", "tags": "111100101001000000000101111000010101001010100010101100110001111111110011222122222111221121121212111112121112121222121121221212121221122121112122111111111", "positions_angstrom": [[7.165, 4.801, 8.944], [4.167, 2.081, 9.715], [0.971, 3.792, 12.523], [7.973, 0.633, 12.735], [0.617, 8.298, 5.602], [5.634, 7.336, 8.283], [3.59, 4.908, 12.395], [6.863, 6.361, 8.733], [8.123, 9.818, 13.718], [8.092, 10.269, 7.679], [0.619, 5.64, 5.738], [4.762, 7.748, 9.59], [3.835, 1.949, 5.112], [0.667, 4.243, 6.568], [4.625, 6.351, 7.457], [8.202, 0.136, 6.084], [4.425, 3.103, 7.354], [7.179, 9.641, 5.272], [0.771, 4.534, 8.167], [8.822, 2.155, 8.313], [4.677, 1.736, 8.192], [5.91, 4.102, 9.7], [8.435, 2.931, 6.946], [6.798, 8.852, 13.994], [3.443, 4.452, 17.4], [3.585, 6.984, 10.401], [5.205, 2.972, 10.605], [1.352, 7.004, 6.198], [7.817, 1.752, 5.961], [5.42, 7.312, 5.111], [9.778, 3.491, 6.246], [1.522, 10.185, 12.002], [3.579, 0.453, 5.755], [3.683, 1.065, 13.025], [2.006, 3.444, 6.136], [2.041, 8.649, 12.296], [9.753, 10.49, 5.604], [1.272, 7.04, 7.832], [0.855, 7.737, 12.969], [5.799, 8.831, 5.677], [3.37, 8.622, 13.185], [2.869, 7.014, 5.65], [2.084, 4.786, 11.858], [7.788, 0.97, 8.727], [6.238, 1.427, 8.516], [0.658, 9.84, 6.1], [8.423, 4.812, 9.958], [2.009, 0.063, 5.545], [1.413, 0.89, 14.311], [0.725, 9.852, 7.709], [7.914, 0.404, 10.245], [3.663, 4.592, 13.973], [3.978, 0.544, 7.333], [3.627, 3.347, 5.958], [9.711, 7.584, 13.13], [1.414, 2.279, 12.11], [5.976, 8.555, 7.27], [4.214, 4.76, 5.359], [7.401, 4.099, 7.469], [0.194, 6.161, 10.084], [9.19, 9.08, 12.681], [4.462, 3.612, 11.897], [9.554, 5.39, 10.956], [1.279, 5.851, 8.944], [6.876, 0.607, 11.532], [2.448, 8.09, 10.799], [2.054, 1.001, 12.874], [10.102, 4.077, 11.717], [4.566, 9.791, 5.194], [4.319, 6.324, 5.854], [8.675, 10.358, 15.131], [2.795, 5.87, 9.516], [6.257, 4.46, 20.112], [8.845, 2.707, 21.211], [3.594, 9.709, 21.204], [2.255, 4.564, 15.578], [8.847, 9.706, 21.208], [7.698, 0.96, 21.636], [4.848, 6.208, 19.628], [2.126, 6.209, 19.823], [1.011, 4.46, 20.115], [4.706, 6.26, 17.437], [0.264, 4.479, 18.023], [-0.427, 2.624, 17.508], [8.844, 6.206, 21.21], [4.888, 4.462, 21.587], [0.814, 7.959, 18.02], [9.034, 7.439, 14.573], [-0.362, 7.962, 21.577], [6.055, 7.826, 17.977], [5.927, 0.947, 14.397], [1.011, 7.96, 20.107], [1.113, 9.582, 16.117], [7.696, 4.46, 21.639], [8.444, 5.784, 16.547], [-0.363, 4.455, 21.585], [9.134, 6.487, 12.074], [3.577, 0.916, 17.604], [-0.419, 6.315, 17.489], [2.118, 1.006, 16.154], [6.072, 1.025, 17.984], [6.26, 7.955, 20.109], [0.96, 6.248, 16.026], [2.124, 2.712, 19.827], [5.91, 2.682, 16.094], [4.196, 6.247, 11.716], [3.4, 6.422, 15.784], [-0.401, 2.702, 19.629], [4.531, 2.738, 17.55], [7.378, 6.206, 19.817], [3.568, 8.066, 17.75], [4.845, 2.718, 19.627], [6.261, 0.96, 20.109], [2.124, 9.71, 19.815], [-0.413, 9.708, 17.509], [4.887, 0.961, 21.576], [7.312, 1.048, 16.293], [4.871, 9.675, 17.489], [7.698, 7.952, 21.636], [6.496, 4.029, 14.12], [7.373, 2.711, 19.822], [2.447, 7.963, 21.634], [0.838, 0.932, 17.926], [3.594, 2.711, 21.213], [6.043, 6.307, 15.85], [1.008, 0.959, 20.109], [8.875, 8.157, 17.298], [2.447, 0.958, 21.634], [8.474, 2.949, 16.311], [-0.404, 9.711, 19.623], [4.888, 7.96, 21.58], [7.445, 7.768, 15.925], [5.007, 2.742, 14.119], [2.447, 4.463, 21.644], [3.596, 6.21, 21.213], [7.065, 4.442, 15.971], [4.847, 9.705, 19.62], [8.849, 0.802, 17.595], [3.494, 2.574, 15.545], [6.013, 4.498, 17.883], [-0.397, 6.205, 19.63], [1.142, 2.809, 16.313], [-0.362, 0.955, 21.583], [7.37, 9.707, 19.827], [4.868, 9.861, 13.702], [3.844, 9.669, 15.586], [5.728, 10.042, 11.809], [2.222, 7.949, 16.264], [6.316, 2.112, 11.39], [6.55, 9.622, 16.394], [0.958, 4.132, 14.073], [9.703, 0.113, 11.589], [1.465, 8.85, 8.865]]}, "run_times": ["melt and quench of 2 cells with the learned potential PET-MAD, 64 runs (153 atoms): 2,410 to 6,810 s each on 4 vCPUs (AMD EPYC, Intel Xeon).", "r²SCAN relaxation, 128 runs (153 atoms): 100 to 807 s each on 16 vCPUs (AMD EPYC, Intel Xeon).", "HSE06 single point, 4 runs (153 atoms): 536 to 932 s each on 16 vCPUs (AMD EPYC, Intel Xeon)."]}